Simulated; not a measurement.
{"formula": "BiAlIrO6", "space_group": "P-31c", "property": "band gap", "method": {"name": "HSE06, without phonons or spin–orbit coupling", "program": "dft", "known_error": "In our one test on a magnet of a 4d or 5d metal HSE06's gap was about 2 eV wider than the measured one, and in 44 magnetic insulators of 3d metals it missed by 0.7 eV on average."}, "notes": ["Whether the gap is direct is judged in the zone of the magnetic cell, which is twice as large as the crystal's primitive cell and folds its bands.", "Spin–orbit coupling, which is left out, may narrow or close this gap.", "In our tests on 266 insulators with bismuth, it took 0.45 eV off the gap in the median, and up to 1.7.", "HSE06 with spin–orbit coupling isn't set up here for magnets.", "The remaining notes are on the crystal's structure and ground state.", "The magnetic orders were compared without spin–orbit coupling, which is strong on Ir, and can change which is lowest.", "r²SCAN can choose the wrong magnetic order, or give one to a crystal that really has none."], "caution": "Some of these results are doubtful; see the notes after them.", "structure": {"cell": {"a": 5.059, "c": 9.834}, "sites": [["Bi", "2b", 0, 0, 0], ["Al", "2c", "1/3", "2/3", 0.25], ["Ir", "2d", "2/3", "1/3", 0.25], ["O", "12i", 0.0043, 0.3724, 0.1434]], "relaxed_in": "r²SCAN", "starting_structure": "a calculated one from the Alexandria database"}, "values": {"band_gap_eV": 0.64, "gap_type": "indirect", "least_direct_gap_eV": 0.69, "band_gap_with_spin_orbit_eV": null}, "ground_state": {"method": "r²SCAN", "program": "dft", "energy_above_hull_meV_per_atom": 24, "band_gap_eV": 0.1, "band_gap_with_spin_orbit_eV": 0.0, "magnetic_order": "antiferromagnetic"}, "notes_on_the_results": {"notes": ["HSE06 can hold up moments and open a false gap in a compound of a 4d or 5d metal that is really a metal, as many ruthenates and molybdates are."]}, "run_times": {"this_property": ["HSE06 single point with band energies, 2 runs (36 atoms, 16 k-points, spin-polarised): 1.8 min (bands at 9 k-points) and 1.9 min (bands at 5 k-points) on 16 vCPUs (AMD EPYC).", "PBEsol+U single point, 6 runs (36 atoms, 6 k-points, spin-polarised): 11 to 22 s each on 4 vCPUs (AMD EPYC), summing to 1.7 min.", "PBEsol+U search for the lowest filling of the orbitals (36 atoms, 6 k-points, spin-polarised, light settings): 29 s on 4 vCPUs (AMD EPYC).", "HSE06 single point with band energies (36 atoms, 16 k-points, bands at 9 k-points, spin-polarised): 13 min on 16 vCPUs (AMD EPYC).", "Together these used 4.6 vCPU-hours."]}}